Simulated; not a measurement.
{"formula": "Fe3Pd6Pt", "space_group": "P2_1/m", "property": "Mössbauer parameters", "of": {"nucleus": "57Fe"}, "method": {"name": "r²SCAN", "program": "dft", "known_error": ""}, "notes": ["The parameters are for atoms at rest. Velocities are for the γ ray of 14.41 keV. The splitting has the sign of eQVzz, for the excited level's tabulated quadrupole moment Q of +160 mb (Stone, IAEA, INDC(NDS)-0833, 2021). A site's number counts its element's sites in the structure's order.", "The isomer shift is against α-iron, at room temperature, from the density at the nucleus by a straight line that is fitted to the measured shifts of 37 sites. A negative field opposes the moment. The field's orbital and dipolar parts are left out. It isn't given as a value for a metal that is under two thirds Fe or has a platinum metal, since in our tests it was 8 to 20 T too small in FeNi, FePt and FeRh, so a small one can even have the wrong sign.", "Spin–orbit coupling is left out, which can move the gradients at and beside Pt. In our tests it moved some heavy elements' by next to nothing, and Bi's in Bi₂Se₃ by over half.", "The gradients are those of the magnetic state, whose order, uneven filling of the orbitals or slight distortion can give a site a gradient or an asymmetry that the structure's symmetry forbids.", "The remaining notes are on the crystal's structure and ground state.", "r²SCAN puts the magnetic metals Cr, Fe and Co too low in energy beside many of their compounds, so one that has been made can seem unstable, most of all where that element is among its competing phases.", "r²SCAN can give a metal moments that are too large, or that the real one lacks, and can choose the wrong order."], "structure": {"cell": {"a": 7.211, "b": 4.468, "c": 9.593, "beta": 111.05}, "sites": [["Fe", "2e", 0.0809, 0.25, 0.2256], ["Fe", "2e", 0.2914, 0.25, 0.0205], ["Fe", "2e", 0.6813, 0.25, 0.6146], ["Pd", "2e", 0.0811, 0.25, 0.7307], ["Pd", "2e", 0.3004, 0.25, 0.5262], ["Pd", "2e", 0.465, 0.25, 0.3137], ["Pd", "2e", 0.4951, 0.25, 0.8336], ["Pd", "2e", 0.6959, 0.25, 0.129], ["Pd", "2e", 0.8948, 0.25, 0.9272], ["Pt", "2e", 0.8914, 0.25, 0.4305]], "relaxed_in": "r²SCAN", "starting_structure": "a calculated one from the Alexandria database"}, "values": {"sites": {"Fe1": {"isomer_shift_mm_per_s": 0.19, "quadrupole_splitting_mm_per_s": -0.05, "Vzz_1e21_V_per_m2": -0.3, "asymmetry": 0.57, "Vzz_axis": "at 29° to its shortest bond (to Pd)", "contact_hyperfine_field_T": null, "spin_moment_in_atomic_sphere_μB": 3.46}, "Fe2": {"isomer_shift_mm_per_s": 0.17, "quadrupole_splitting_mm_per_s": -0.28, "Vzz_1e21_V_per_m2": -1.51, "asymmetry": 0.76, "Vzz_axis": "at 22° to its shortest bond (to Pd)", "contact_hyperfine_field_T": null, "spin_moment_in_atomic_sphere_μB": 3.51}, "Fe3": {"isomer_shift_mm_per_s": 0.19, "quadrupole_splitting_mm_per_s": 0.35, "Vzz_1e21_V_per_m2": 2.07, "asymmetry": 0.18, "Vzz_axis": "at 81° to its shortest bond (to Pd)", "contact_hyperfine_field_T": null, "spin_moment_in_atomic_sphere_μB": 3.48}}, "mean_isomer_shift_mm_per_s": 0.18}, "ground_state": {"method": "r²SCAN", "program": "dft", "energy_above_hull_meV_per_atom": 68, "magnetic_order": "ferromagnetic"}, "notes_on_the_results": {"notes": ["At Fe1 the calculation gives a contact hyperfine field of −11.7 T.", "At Fe2 the calculation gives a contact hyperfine field of −6.5 T.", "At Fe3 the calculation gives a contact hyperfine field of −8.5 T.", "By Löwdin's projections, Fe1's d orbitals hold 6.40 electrons, and dxy + dx²−y² − (dxz + dyz)/2 − dz² is 0.00, with z along the axis of Vzz; Fe2's d orbitals hold 6.37 electrons, and dxy + dx²−y² − (dxz + dyz)/2 − dz² is −0.05, with z along the axis of Vzz; Fe3's d orbitals hold 6.38 electrons, and dxy + dx²−y² − (dxz + dyz)/2 − dz² is +0.07, with z along the axis of Vzz. These counts move charge from anions to cations, so they compare only between sites with like neighbours, and to about 0.03 electron. A positive imbalance makes Vzz more positive, but uneven p orbitals, which aren't counted, often outweigh it."]}, "run_times": {"this_property": ["r²SCAN single point with electric field gradients, 2 runs (20 atoms, spin-polarised): 3.1 min (700 k-points) and 8.6 min (320 k-points) on 16 vCPUs.", "r²SCAN single point (20 atoms, 320 k-points, spin-polarised): 99 s on 16 vCPUs (AMD EPYC).", "Together these used 3.5 vCPU-hours."]}}